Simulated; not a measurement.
{"formula": "Be2SnGeAs4", "space_group": "I-4", "property": "point defect", "of": {"defect": "Sb on Sn's site"}, "method": {"name": "HSE06 supercell at one k-point, with the atoms held where r²SCAN left them after a search in PBEsol, and corrected for its size", "program": "VASP 6.6.1, with our DFT code for the band gap and the permittivities, our DFT code for the step to the valence-band top, and pydefect 0.10.1 for the correction", "known_error": "Twenty donors' levels were 0.13 eV from measured ones on average, but the eight deeper than 0.1 eV were 0.3 off and the worst 1.2. Any check of this hybrid's levels against measurement, here or in the notes, used r²SCAN's step from the supercell's highest filled level to the valence-band top. None was repeated with the hybrid's own step, which is used here. That step is calculated in our DFT code, and is taken to be the same in VASP."}, "notes": ["Charges from +1 to −1 were calculated, in a supercell of 48 atoms whose images lie 10.3 Å apart. There, at one mean-value k-point, away from Γ, VASP relaxed seven defect structures with PBEsol, and then, with r²SCAN, the best at each charge that the defect held. A relaxation stops, often at its first step in the second functional, once it is predicted to gain under 4 meV more in the first or 8 meV in the second, and that gain is counted. One that runs out of steps may have up to 50 meV left. The size correction (after Kumagai and Oba) uses a static permittivity of 12.8 to 12.9 by axis.", "Only the nearest neighbours are listed, so longer bonds may be left out.", "The remaining notes are on the crystal's structure and ground state.", "With spin–orbit coupling a gap in r²SCAN is usually too narrow, so it needn't be nearer the real one than the gap without."], "caution": "Some of these results are doubtful; see the notes after them.", "values": {"host_band_gap_eV": 1.3, "stable_charges": [1, 0], "further_charges_may_be_stable": true, "transition_levels": [{"charges": "+1/0", "above_valence_band_eV": null, "below_conduction_band_eV": null}]}, "structure": {"cell": {"a": 5.509, "c": 11.079}, "sites": [["Be", "2a", 0, 0, 0], ["Be", "2c", 0, 0.5, 0.25], ["Sn", "2b", 0, 0, 0.5], ["Ge", "2d", 0, 0.5, 0.75], ["As", "8g", 0.21, 0.2363, 0.1298]], "relaxed_in": "r²SCAN", "starting_structure": "a calculated one from the Open Quantum Materials Database"}, "ground_state": {"method": "r²SCAN", "program": "our DFT code", "energy_above_hull_meV_per_atom": 11, "magnetic_order": "none"}, "notes_on_the_results": {"notes": ["VASP then ran HSE06 on two of the defect's structures and on the perfect cell, with the atoms held. Those are the states that were stable in r²SCAN or might become so, and the hybrid hasn't tested any other charge. The valence-band top is the perfect cell's highest level, moved by HSE06's own step from its k-point to the true top, and the gap of 1.3 eV is HSE06's by our DFT code. These values leave out spin–orbit coupling, which narrows the ground state's gap by 0.10 eV. The step from the perfect cell's highest filled level to the valence-band top is 0.64 eV, by two HSE06 runs in our DFT code on r²SCAN's structures: the perfect supercell at its one k-point, and the crystal's own cell on a k-mesh. Having only one k-point shifts that level, usually downwards through the exact exchange, and counting the step from it cancels that error.", "A carrier is widely spread in the hybrid. In so small a cell its exchange with itself and the size correction then make its level too deep, so that isn't settled.", "As the Fermi level rises through the gap, the defect's charge goes from +1 to 0. (+1/0) isn't settled, and came out 0.90 eV above the valence-band top and 0.40 eV below the conduction-band bottom. No negative state was found to be stable in the gap.", "Counting from the valence-band top, the study from r²SCAN's energies, in the same gap, has (+1/0) at 0.97 eV.", "At a charge of +1, it has 4 As at 2.61 Å, where Sn had 4 As at 2.59 Å. At a charge of 0, with one unpaired electron and 59% of the atoms' spin on four As and one Sb, it has 4 As at 2.65 Å, where Sn had 4 As at 2.59 Å.", "At a charge of 0 a carrier has a wide orbital, which in so small a cell gains up to 0.13 eV too much by exchange with itself, so it may be bound that much less.", "At a charge of −1 the extra electrons spread widely from each of the search's usual starting structures that settled in PBEsol, whose conduction band lies too low. So three distorted starting structures were relaxed again at a k-point where that band lies 0.49 eV higher. None gave a settled structure with those electrons localised in the gap. A DX centre isn't ruled out.", "The remaining notes are on the crystal's structure and ground state.", "At its size, the gap in r²SCAN is typically 20 to 40% too narrow, by our tests, and can be under half the real one."]}, "run_times": {"this_property": ["Our DFT code, r²SCAN single point (8 atoms, 4×4×4 k-mesh): 7 s on 4 vCPUs (AMD EPYC).", "Our DFT code, HSE06 single point with band energies (8 atoms, 5×5×5 k-mesh, bands at 2 k-points): 60 s on 16 vCPUs (AMD EPYC).", "Our DFT code, r²SCAN single point with band energies (8 atoms, 128 k-points, bands at 4 k-points): 23 s on 4 vCPUs (Intel Xeon).", "Our DFT code, r²SCAN DFPT Γ-point phonons, permittivity and Born charges with their ground state (8 atoms, 128 k-points, 432-point k-mesh for the density and further k-points of its own for the field's response): 59 s on 16 vCPUs (AMD EPYC).", "pydefect, finite-size charge corrections, 8 runs: 2 to 3 s each on 4 vCPUs, summing to 17 s.", "Our DFT code, HSE06 single point of the perfect supercell for the step to the valence-band top (48 atoms, 1 k-point): 17 s on 16 vCPUs (Intel Xeon).", "Our DFT code, HSE06 single point with band edges for the step to the valence-band top (8 atoms, 125 k-points): 21 s on 16 vCPUs (Intel Xeon).", "Its runs, timed or not, include those on the perfect crystal, and the semilocal search for the defect's structures."]}}